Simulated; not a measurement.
{"formula": "Y2Ga3Al3(BO3)8", "space_group": "P1", "property": "band gap", "method": {"name": "HSE06, without phonons or spin–orbit coupling, but for the values that name the coupling", "program": "dft"}, "notes": ["Whether the gap is direct is left open, since the calculated cell is nearly 2 copies of a smaller one, whose bands it folds together."], "structure": {"cell": {"a": 5.924, "b": 5.945, "c": 11.177, "alpha": 98.12, "beta": 97.99, "gamma": 104.19}, "sites": [["Y", "1a", -0.0018, -0.0009, -0.0008], ["Y", "1a", 0.4986, 0.4968, 0.499], ["Ga", "1a", 0.2219, 0.6699, 0.2254], ["Ga", "1a", 0.4483, 0.5519, 0.999], ["Ga", "1a", 0.7234, 0.1708, 0.7224], ["Al", "1a", 0.331, 0.7772, 0.7759], ["Al", "1a", 0.8307, 0.2752, 0.279], ["Al", "1a", 0.945, 0.0551, 0.499], ["B", "1a", 0.0268, 0.5854, 0.5277], ["B", "1a", 0.2493, 0.2497, 0.7476], ["B", "1a", 0.3038, 0.1929, 0.2505], ["B", "1a", 0.4159, 0.9731, 0.4731], ["B", "1a", 0.5288, 0.0815, 0.0286], ["B", "1a", 0.7516, 0.7514, 0.2531], ["B", "1a", 0.8069, 0.6966, 0.749], ["B", "1a", 0.9194, 0.4714, 0.9723], ["O", "1a", 0.0312, 0.1753, 0.6714], ["O", "1a", 0.0337, 0.7864, 0.8125], ["O", "1a", 0.1376, 0.5428, 0.0464], ["O", "1a", 0.1545, 0.3371, 0.255], ["O", "1a", 0.2095, 0.9697, 0.1833], ["O", "1a", 0.236, 0.6398, 0.6095], ["O", "1a", 0.2651, 0.1124, 0.4858], ["O", "1a", 0.3221, 0.473, 0.8188], ["O", "1a", 0.3631, 0.7601, 0.3957], ["O", "1a", 0.3827, 0.2263, 0.0154], ["O", "1a", 0.393, 0.0991, 0.7517], ["O", "1a", 0.4578, 0.8652, 0.9511], ["O", "1a", 0.5315, 0.2806, 0.3132], ["O", "1a", 0.5324, 0.68, 0.1783], ["O", "1a", 0.6401, 0.0506, 0.5421], ["O", "1a", 0.6552, 0.8387, 0.7507], ["O", "1a", 0.7146, 0.4725, 0.6826], ["O", "1a", 0.7365, 0.1366, 0.1113], ["O", "1a", 0.7748, 0.6169, 0.9838], ["O", "1a", 0.8271, 0.9737, 0.3256], ["O", "1a", 0.8654, 0.2605, 0.8935], ["O", "1a", 0.8858, 0.7353, 0.5132], ["O", "1a", 0.8919, 0.5972, 0.2538], ["O", "1a", 0.9523, 0.3633, 0.4546]], "relaxed_in": "r²SCAN", "starting_structure": "a calculated one from the Materials Project"}, "values": {"band_gap_eV": 7.12, "gap_type": null, "least_direct_gap_eV": null, "band_gap_with_spin_orbit_eV": 7.12}, "ground_state": {"method": "r²SCAN", "program": "dft", "energy_above_hull_meV_per_atom": 5, "band_gap_eV": 5.87, "magnetic_order": "none"}, "notes_on_the_results": {"notes": ["Spin–orbit coupling doesn't change the gap in r²SCAN on this structure, and so is taken not to change HSE06's."], "on_the_method": {"known_error": "In our tests on 19 crystals other than halides to which it gave over 6 eV, HSE06 missed the measured gap, mostly an edge of absorption, by 0.65 eV on average, and was usually too narrow."}}, "run_times": {"this_property": ["HSE06 single point with band energies (40 atoms, 18 k-points, bands at 7 k-points): 48 s on 16 vCPUs (AMD EPYC).", "r²SCAN+SOC single point with band energies (40 atoms, 24 k-points, with a search for the band edges over many further k-points): 2.5 min on 16 vCPUs (AMD EPYC).", "Together these used 53 vCPU-minutes.", "Of these, the runs added for a study of the band edges with spin–orbit coupling (methods run: r²SCAN+SOC) used 40 vCPU-minutes.", "A calculation may also rest on runs that weren't added for it."]}}